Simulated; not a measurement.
{"formula": "Mg6In2Ga", "space_group": "C2/m", "property": "plasma frequency and Fermi velocity", "method": {"name": "r²SCAN", "program": "The DFT code and BoltzTraP2 26.3.1", "known_error": "In our tests on 28 metals, its plasma frequencies missed the measured ones by 13% in the median and were mostly too high, most of all in the magnets Fe and FeSn, at 1.7 and 2.6 times the measured."}, "notes": ["BoltzTraP2 interpolated the bands from 6556 irreducible k-points. The sums over the Fermi surface are at 300 K, without spin–orbit coupling. The plasma frequency is Drude's, unscreened. All electrons are taken to have one mean free path λ, which isn't calculated. Correlations that make electrons heavier are left out."], "structure": {"cell": {"a": 5.428, "b": 15.902, "c": 5.282, "beta": 119.9}, "sites": [["Mg", "4i", 0.3231, 0, 0.1603], ["Mg", "8j", 0.175, 0.3382, 0.337], ["In", "4g", 0, 0.1678, 0], ["Ga", "2c", 0, 0, 0.5]], "relaxed_in": "r²SCAN", "starting_structure": "a calculated one from the Alexandria database"}, "values": {"plasma_frequency_eV": 6.48, "rms_fermi_velocity_1e5_m_per_s": 9.39, "resistivity_times_mean_free_path_1e-16_ohm_m2": 11.7, "lowest_plasma_frequency_eV": 5.72, "highest_plasma_frequency_eV": 6.88, "resistivity_times_mean_free_path_along_best_axis_1e-16_ohm_m2": 10.6, "resistivity_times_mean_free_path_along_worst_axis_1e-16_ohm_m2": 14.2}, "ground_state": {"method": "r²SCAN", "program": "dft", "energy_above_hull_meV_per_atom": 83, "magnetic_order": "none"}, "notes_on_the_results": {"notes": ["The plasma frequency is 6.88 eV at 3° from c, 6.77 along b and 5.72 at 3° from the normal to the bc plane, with a root mean square of 6.48. On their own k-mesh, these sums have 0.40 states per eV and atom at the Fermi level.", "The resistivity times λ is 10.6 × 10⁻¹⁶ Ω m² at 3° from c, 11.0 along b and 14.2 at 3° from the normal to the bc plane, with a harmonic mean of 11.7.", "The remaining notes are on the crystal's structure and ground state.", "The crystal lies 83 meV per atom above another structure of this formula, one from Alexandria in space group P-62m."]}, "run_times": {"this_property": ["r²SCAN single point with band energies, 11 runs (9 atoms, 240 k-points): from 7 s (bands at 114 k-points) to 2.1 min (bands at 2,185 k-points) on 16 vCPUs, summing to 5.5 min.", "BoltzTraP2, band interpolation and Boltzmann transport, 4 runs (9 atoms, 6 bands): from 13 s (114 irreducible k-points) to 43 s (2,408 irreducible k-points) on 4 vCPUs (AMD EPYC), summing to 89 s.", "BoltzTraP2, band interpolation and Boltzmann transport (9 atoms, 6 bands, 6,556 irreducible k-points): 1.9 min on 32 vCPUs (AMD EPYC).", "Together these used 2.6 vCPU-hours."]}}